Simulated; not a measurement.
{"formula": "LaCrO3", "space_group": "Pnma", "property": "magnetic ground state among collinear orders", "method": {"name": "r²SCAN+U (U = 1 eV on Cr)", "program": "dft", "known_error": "On oxides and halides with a U in our tests, it told rightly whether a magnet has a net moment or is an antiferromagnet in 158 of 184, missed measured ordered moments by 0.3 μB on average, and gave an order to 10 of 11 that really have none."}, "notes": ["The moments are spins alone, and a site's is that within a sphere whose radius is about 0.4 of its atom's shortest bond.", "In our tests on oxides, the gap in r²SCAN with a U missed measured ones by 0.5 eV on average, and was about as often too wide as too narrow."], "caution": "Some of these results are doubtful; see the notes after them.", "values": {"magnetic_order": "antiferromagnetic", "kind_of_order_is_decided_in_this_method": true, "net_moment_μB_per_formula_unit": 0.0, "site_moments_μB": {"Cr": [2.37, -2.37]}, "list_of_orders": [{"order": "the ground state's order (spins opposed in all of the Cr–Cr pairs at 3.90 Å and none at 5.52 Å)", "energy_meV_per_magnetic_atom": -60}, {"order": "spins opposed in 5/6 of the Cr–Cr pairs at 3.90 Å and 1/3 at 5.52 Å", "energy_meV_per_magnetic_atom": -51}, {"order": "spins opposed in 2/3 of the Cr–Cr pairs at 3.90 Å and 2/3 at 5.52 Å", "energy_meV_per_magnetic_atom": -42}, {"order": "spins opposed in 2/3 of the Cr–Cr pairs at 3.90 Å and half at 5.52 Å", "energy_meV_per_magnetic_atom": -41}, {"order": "parallel spins", "energy_meV_per_magnetic_atom": 0}]}, "structure": {"cell": {"a": 5.498, "b": 7.775, "c": 5.518}, "sites": [["La", "4c", 0.024, 0.25, 0.4949], ["Cr", "4a", 0, 0, 0], ["O", "4c", 0.4903, 0.25, 0.5688], ["O", "8d", 0.2222, 0.5367, 0.7225]], "relaxed_in": "r²SCAN+U (U = 1 eV on Cr)", "starting_structure": "a measured one from the Crystallography Open Database"}, "measured": ["The measured magnetic order is antiferromagnetic, in a G-type pattern, by neutron diffraction under pressure, on a powder (Zhou et al., Physical Review Letters, 2011).", "The measured ordered moment of its Cr atoms is 2.8 ± 0.2 μB (quoted by Ong et al., Physical Review B, 2008).", "A real order can be non-collinear, or repeat over a longer distance than any of the few arrangements that are calculated.", "An ordered moment that is measured by neutrons includes the orbital part, and in an antiferromagnet is lowered by zero-point fluctuations of the spins, while a calculated one is the spin within a sphere."], "ground_state": {"method": "r²SCAN+U", "program": "dft", "energy_above_hull_meV_per_atom": 0}, "notes_on_the_results": {"notes": ["By their coarse meshes of k-points, the list's energies can be several meV off.", "Spins are opposed in all of the Cr–Cr pairs at 3.89 Å and in none at 5.50 Å. The spins form alternating (011) layers, 2.3 Å apart. The pairs that O bridges at over 140° are Cr–O–Cr at 3.89 Å (158 to 159°), all opposed.", "This is the lowest state found from 18 collinear starts. The list's distances and energies, per Cr, are from rougher runs with fewer k-points, on the structure relaxed from parallel spins. With the two compared states relaxed and with the full k-points, this state lies 63 meV per Cr below parallel spins. The list leaves out further states, from −32 up."]}}